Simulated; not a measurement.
{"formula": "LaPd4In2Al", "space_group": "R-3m", "property": "relaxed structure and formation energy", "method": {"name": "r²SCAN", "program": "dft", "known_error": "On alloys and other crystals with few anions or none in our tests, it missed measured formation enthalpies by 0.05 eV per atom and volumes by 1.5% on average. Its competing phases and elements may have used any of our builds. Put on one zero, their energies agreed within 0.13 meV per atom in nine of ten, but about one magnetic run in fifty ended in another state."}, "notes": ["A learned potential took the relaxation's first steps, and DFT finished it. No distortion of lower symmetry was looked for, except any that an order of spins or orbitals brings, so the crystal may be unstable against one.", "The hull is built from a list of measured and predicted phases of these elements, in the same method. Most of those were relaxed by a learned potential and then loosely by DFT, which in a few left the potential's cell as it was.", "In our tests the cohesive energies of 22 transition metals missed by 0.4 eV per atom on average, and a compound carries its elements' errors in proportion.", "The states at the Fermi level are averaged over about 0.1 eV.", "A label such as Pd1 counts that element's sites, in the structure's order.", "Our list of phases has no other structure of this formula, so none was compared."], "values": {"formation_energy_eV_per_atom": -0.751, "energy_above_hull_meV_per_atom": 76, "cohesive_energy_eV_per_atom": 4.34, "band_gap_eV": 0.0, "states_at_fermi_level_per_eV_per_atom": 0.49, "unenhanced_sommerfeld_coefficient_mJ_per_K2_per_mol_of_atoms": 1.14, "density_g_per_cm3": 8.8, "volume_Å3_per_atom": 19.37, "magnetic_order": "none", "dimensions_of_bonding": 3, "is_polar": false, "nearest_neighbours_Å": {"Pd–Al": 2.53, "Pd–In": 2.66, "La–Pd": 3.21}, "neighbours": {"La": "8 Pd (6 at 3.21 and 2 at 3.63 Å) and 6 In at 3.56 Å", "Pd1": "3 Al at 2.71 Å, 4 In (1 at 2.77 and 3 at 2.86 Å), 6 Pd (3 at 3.04 and 3 at 3.13 Å) and 1 La at 3.63 Å", "Pd2": "1 Al at 2.53 Å, 3 In at 2.66 Å, 3 Pd at 3.13 Å and 3 La at 3.21 Å", "In": "7 Pd (3 at 2.66, 1 at 2.77 and 3 at 2.86 Å), 3 Al at 3.27 Å and 3 La at 3.56 Å", "Al": "8 Pd (2 at 2.53 and 6 at 2.71 Å) [cube]"}, "lowest_mixture_of_other_formulas": [{"formula": "LaPd3In2", "space_group": "Pnma", "share_of_atoms": 0.75, "formation_energy_eV_per_atom": -0.795, "structure_is_by_analogy": true}, {"formula": "PdAl", "space_group": "P2_13", "share_of_atoms": 0.25, "formation_energy_eV_per_atom": -0.926, "structure_is_from": "the Materials Project"}], "energy_above_that_mixture_meV_per_atom": 76}, "structure": {"cell": {"a": 4.498, "c": 26.529}, "sites": [["La", "3a", 0, 0, 0], ["Pd", "6c", 0, 0, 0.137], ["Pd", "6c", 0, 0, 0.4045], ["In", "6c", 0, 0, 0.2413], ["Al", "3b", 0, 0, 0.5]], "relaxed_in": "r²SCAN", "before_relaxation": {"source": "a calculated one from the Alexandria database", "space_group": "R-3m", "cell": {"a": 4.541, "c": 26.488}, "sites": [["La", "3a", 0, 0, 0], ["Pd", "6c", 0, 0, 0.1366], ["Pd", "6c", 0, 0, 0.403], ["In", "6c", 0, 0, 0.2422], ["Al", "3b", 0, 0, 0.5]]}}, "notes_on_the_results": {"notes": ["The formation energy is relative to double hcp La, fcc Pd (ferromagnetic in r²SCAN, unlike the real metal; the moments lower that metal by about 10 meV per Pd atom), tetragonal In and fcc Al.", "No lower state came from starting with parallel spins."]}, "run_times": {"relaxation_and_ground_state": ["The learned potential PET-MAD, first guess at the structure, which DFT may not use (8 atoms): 13 s on 4 vCPUs (AMD EPYC).", "r²SCAN single point, 5 runs (8 atoms): from 9 s (256 k-points, light settings) to 51 s (722 k-points) on 4 vCPUs (Intel Xeon), summing to 1.8 min.", "r²SCAN relaxation (8 atoms, 256 k-points, 6 steps): 19 s on 4 vCPUs (Intel Xeon).", "r²SCAN relaxation (8 atoms, 722 k-points, 4 steps): 13 s on 16 vCPUs (Intel Xeon).", "r²SCAN single point with band energies (8 atoms, 338 k-points, bands at 156 k-points): 11 s on 16 vCPUs (Intel Xeon).", "Together these used 16 vCPU-minutes."]}}